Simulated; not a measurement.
{"formula": "ZnTe", "space_group": "P6_3mc", "property": "point defect", "of": {"defect": "Al on Zn's site"}, "method": {"name": "r²SCAN+rVV10 supercell at one k-point, searched from several starting structures in PBEsol, corrected for its size, and set against HSE06's band edges", "program": "VASP 6.6.1, with our DFT code for the band edges and the permittivity, and pydefect 0.10.1 for the correction", "known_error": "Twenty donors' levels were 0.15 eV from measured ones on average, but the seven deeper than 0.1 eV were 0.4 off and the worst 1.4; formation energies were 0.5 eV off for Schottky and Frenkel pairs, nearly all in halides, and a like calculation of neutral oxygen vacancies was 0.8 eV off."}, "notes": ["Charges from +1 to −1 were calculated, in a supercell of 48 atoms whose images lie 11.1 Å apart. There, at one mean-value k-point, away from Γ, VASP relaxed twelve defect structures with PBEsol, and then, with r²SCAN+rVV10, the best at each charge that the defect held. A relaxation stops, often at its first step in the second functional, once it is predicted to gain under 4 meV more in the first or 8 meV in the second, and that gain is counted. One that runs out of steps may have up to 50 meV left. The size correction (after Kumagai and Oba) uses a static permittivity of 9.8 to 10.3 by axis.", "The remaining notes are on the crystal's structure and ground state.", "A real form can lie above another if it is made at high pressure or temperature. DFT can also misrank two forms, as r²SCAN puts rutile above anatase, and hcp Co above bcc.", "The gap in r²SCAN+rVV10 is typically 20 to 30% too narrow, by our tests.", "With spin–orbit coupling a gap in r²SCAN+rVV10 is usually too narrow, so it needn't be nearer the real one than the gap without."], "caution": "Some of these results are doubtful; see the notes after them.", "values": {"host_band_gap_eV": 2.34, "stable_charges": [1, -1], "transition_levels": [{"charges": "+1/-1", "above_valence_band_eV": 2.05, "below_conduction_band_eV": 0.29}], "formation_energy_with_fermi_level_at_valence_band_top_eV": {"+1": -0.77, "0": 1.54, "-1": 3.33}, "formation_energy_with_fermi_level_in_mid_gap_eV": 0.4, "growth_for_these_energies": {"favours_the_defect": "most", "chemical_potentials_from_elements_at_0_K_eV": {"Al": 0.0, "Zn": -0.12}, "in_equilibrium_with": ["elemental Al", "solid ZnAl₂Te₄ from the Materials Project"]}, "capture_of_a_carrier": {"charge_before": -1, "captures": "hole", "zero_phonon_line_eV": 1.79, "relaxation_energy_eV": 0.53, "mean_phonon_energy_meV": null, "huang_rhys_factor": null, "classical_barrier_to_nonradiative_capture_eV": null, "emission_peak_if_radiative_eV": 1.26, "emission_width_at_300_K_eV": 0.39}}, "structure": {"cell": {"a": 4.288, "c": 7.065}, "sites": [["Zn", "2b", "1/3", "2/3", 0], ["Te", "2b", "1/3", "2/3", 0.3732]], "relaxed_in": "r²SCAN+rVV10", "starting_structure": "a measured one from the Crystallography Open Database"}, "ground_state": {"method": "r²SCAN+rVV10", "program": "our DFT code", "energy_above_hull_meV_per_atom": 6, "magnetic_order": "none"}, "notes_on_the_results": {"notes": ["Aligned by the mean electrostatic potential, HSE06's valence-band top lies 0.25 eV below r²SCAN+rVV10's, and its conduction-band bottom 0.22 eV above r²SCAN+rVV10's, whose gap is 1.88 eV with the supercell's settings. These values leave out spin–orbit coupling, which narrows the ground state's gap by 0.28 eV. Unless it is said below, a deep level stays put while those edges move, so its depth changes by that edge's shift.", "The level (+1/−1) takes more than one electron at once (negative U), and there the charge 0 lies 0.26 eV higher.", "At a charge of +1, it has 4 Te at 2.63 Å, where Zn had 4 Te at 2.63 Å. At a charge of −1, it has 5 Te at 2.76 to 3.36 Å and 2 Zn at 2.94 to 3.00 Å, where Zn had 4 Te at 2.63 Å (of which 1 Te is now 4.47 Å away), and lies 2.1 Å off the site.", "At a charge of −1 the defect can capture a hole from the valence-band top, which frees 1.79 eV. The atoms then rearrange, by 10.4 amu^½ Å in mass-weighted distance, and give 0.53 eV to phonons, so the emission peaks at 1.26 eV. Of that relaxation, 0.05 eV is the correction for the cell's size, mostly for the ions' polarisation beyond it. The motion and its forces are only those within the cell. An atom moves by 1.5 Å or more, so that distance is too long if a like site lies nearer. By the forces that set off that motion, the phonons' mean energy is 15 meV, and so the Huang–Rhys factor is 36. That makes the band 0.21 eV wide at half its height in the cold, and 0.39 eV at 300 K. The two states' parabolas cross 0.75 eV up, which is the classical barrier to capture without light. Any error in HSE06's gap passes into these energies. This capture is at the level (0/−1), 1.79 eV above the valence-band top and 0.55 eV below the conduction-band bottom. That isn't among the levels above, since the state at a charge of 0 misses being stable by 0.26 eV where it comes nearest. In that state, with one unpaired electron and 33% of the atoms' spin on one Al, it has 4 Te at 2.71 to 2.75 Å, where Zn had 4 Te at 2.63 Å, and lies 0.3 Å off the site. One pair of parabolas doesn't describe so long a move, so the phonons' energy, the Huang–Rhys factor and the barrier can't be trusted. In our tests in GaN, this method's emission peaks were 0.15 to 0.9 eV too low.", "With the Fermi level less than 0.77 eV above the valence-band top its energy is below zero, so it would form until it had pushed the Fermi level back.", "At a charge of −1 it has moved so far that it is really an interstitial beside a vacancy. Only the nearest neighbours are listed, so longer bonds may be left out.", "The remaining notes are on the crystal's structure and ground state.", "The crystal lies 6 meV per atom above another structure of this formula, a measured one (COD 1540181) in space group F-43m."]}, "run_times": {"this_property": ["Our DFT code, r²SCAN single point, 2 runs (4 atoms): 5 s (108 k-points) and 8 s (486 k-points) on 4 vCPUs (AMD EPYC).", "Our DFT code, r²SCAN single point with band energies, 3 runs (4 atoms): from 5 s (108 k-points, bands at 3 k-points) to 9 s (108 k-points, bands at 64 k-points) on 4 vCPUs (AMD EPYC), summing to 21 s.", "Our DFT code, HSE06 single point with band energies (4 atoms, 108 k-points, bands at 2 k-points): 36 s on 16 vCPUs (AMD EPYC).", "Our DFT code, r²SCAN DFPT Γ-point phonons, permittivity and Born charges with their ground state (4 atoms, 196 k-points, 600-point k-mesh for the density and further k-points of its own for the field's response): 79 s on 4 vCPUs (AMD EPYC).", "pydefect, finite-size charge corrections, 18 runs: 2 to 4 s each on 4 vCPUs (AMD EPYC), summing to 47 s.", "Its runs, timed or not, include those on the perfect crystal, and any on an element, but not those behind its hull of competing phases."]}}